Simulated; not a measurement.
{"formula": "C30H16N4", "space_group": "P-1", "property": "electric field gradients and quadrupole couplings", "method": {"name": "r²SCAN+rVV10", "program": "dft", "known_error": "In our tests on 74 crystals, 83 quadrupole couplings of various elements lay typically 10% from the measured ones, and within 25% four times in five, though small ones can be far off."}, "notes": ["The gradients are for atoms at rest. Vzz is the tensor's principal value of largest size. A coupling is the size of eQVzz/h, for the isotope's tabulated quadrupole moment Q (Stone, IAEA, INDC(NDS)-0833, 2021). A site's number counts its element's sites in the structure's order.", "Our tests had no ²H, and no ¹⁴N in a molecule. Where water or a CH₃, NH₃ or NH₄ group turns, a measured coupling is an average, and can be far smaller."], "caution": "The crystal's structure or ground state is in some doubt; see the notes after the results.", "structure": {"cell": {"a": 7.006, "b": 7.806, "c": 9.16, "alpha": 79.97, "beta": 89.99, "gamma": 86.08}, "sites": [["C", "2i", 0.0064, 0.4442, 0.3613], ["C", "2i", 0.0448, 0.6679, 0.5173], ["C", "2i", 0.0536, 0.6169, 0.3742], ["C", "2i", 0.1072, 0.7329, 0.2503], ["C", "2i", 0.1199, 0.6889, 0.1069], ["C", "2i", 0.1517, 0.9047, 0.26], ["C", "2i", 0.3043, 0.0197, 0.7389], ["C", "2i", 0.3051, 0.0736, 0.8773], ["C", "2i", 0.3559, 0.1298, 0.6131], ["C", "2i", 0.3583, 0.2372, 0.8883], ["C", "2i", 0.4146, 0.3516, 0.7618], ["C", "2i", 0.4141, 0.2981, 0.6206], ["C", "2i", 0.4723, 0.5198, 0.7724], ["C", "2i", 0.471, 0.4168, 0.4922], ["C", "2i", 0.4707, 0.3697, 0.3487], ["H", "2i", 0.0112, 0.4042, 0.2536], ["H", "2i", 0.079, 0.7987, 0.5275], ["H", "2i", 0.2603, 0.8907, 0.7323], ["H", "2i", 0.2633, -0.0137, 0.9751], ["H", "2i", 0.3507, 0.0862, 0.5074], ["H", "2i", 0.3552, 0.2802, 0.9948], ["H", "2i", 0.4236, 0.2445, 0.3346], ["H", "2i", 0.4687, 0.5593, 0.8801], ["N", "2i", 0.1331, 0.6588, 0.9877], ["N", "2i", 0.1868, 0.0461, 0.2668]], "relaxed_in": "r²SCAN+rVV10", "starting_structure": "a measured one from the Crystallography Open Database"}, "values": {"sites": {"C1": {"Vzz_1e21_V_per_m2": 3.26, "asymmetry": 0.46}, "C2": {"Vzz_1e21_V_per_m2": 2.93, "asymmetry": 0.47}, "C3": {"Vzz_1e21_V_per_m2": 3.58, "asymmetry": 0.21}, "C4": {"Vzz_1e21_V_per_m2": 1.32, "asymmetry": 0.22}, "C5": {"Vzz_1e21_V_per_m2": -3.15, "asymmetry": 0.02}, "C6": {"Vzz_1e21_V_per_m2": -3.27, "asymmetry": 0.07}, "C7": {"Vzz_1e21_V_per_m2": 3.1, "asymmetry": 0.11}, "C8": {"Vzz_1e21_V_per_m2": 3.32, "asymmetry": 0.11}, "C9": {"Vzz_1e21_V_per_m2": 2.92, "asymmetry": 0.23}, "C10": {"Vzz_1e21_V_per_m2": 2.98, "asymmetry": 0.26}, "C11": {"Vzz_1e21_V_per_m2": 3.04, "asymmetry": 0.11}, "C12": {"Vzz_1e21_V_per_m2": 2.68, "asymmetry": 0.14}, "C13": {"Vzz_1e21_V_per_m2": 2.96, "asymmetry": 0.33}, "C14": {"Vzz_1e21_V_per_m2": 2.7, "asymmetry": 0.12}, "C15": {"Vzz_1e21_V_per_m2": 3.05, "asymmetry": 0.31}, "H1": {"Vzz_1e21_V_per_m2": 2.72, "asymmetry": 0.08, "isotope": "2H", "quadrupole_coupling_size_MHz": 0.188, "highest_NQR_line_MHz": 0.145}, "H2": {"Vzz_1e21_V_per_m2": 2.84, "asymmetry": 0.07, "isotope": "2H", "quadrupole_coupling_size_MHz": 0.196, "highest_NQR_line_MHz": 0.151}, "H3": {"Vzz_1e21_V_per_m2": 2.86, "asymmetry": 0.06, "isotope": "2H", "quadrupole_coupling_size_MHz": 0.197, "highest_NQR_line_MHz": 0.151}, "H4": {"Vzz_1e21_V_per_m2": 2.95, "asymmetry": 0.04, "isotope": "2H", "quadrupole_coupling_size_MHz": 0.204, "highest_NQR_line_MHz": 0.155}, "H5": {"Vzz_1e21_V_per_m2": 2.85, "asymmetry": 0.08, "isotope": "2H", "quadrupole_coupling_size_MHz": 0.197, "highest_NQR_line_MHz": 0.152}, "H6": {"Vzz_1e21_V_per_m2": 2.87, "asymmetry": 0.07, "isotope": "2H", "quadrupole_coupling_size_MHz": 0.198, "highest_NQR_line_MHz": 0.152}, "H7": {"Vzz_1e21_V_per_m2": 2.83, "asymmetry": 0.08, "isotope": "2H", "quadrupole_coupling_size_MHz": 0.196, "highest_NQR_line_MHz": 0.151}, "H8": {"Vzz_1e21_V_per_m2": 2.91, "asymmetry": 0.08, "isotope": "2H", "quadrupole_coupling_size_MHz": 0.201, "highest_NQR_line_MHz": 0.155}, "N1": {"Vzz_1e21_V_per_m2": -8.21, "asymmetry": 0.24, "Vzz_axis": "towards a neighbouring C", "isotope": "14N", "quadrupole_coupling_size_MHz": 4.06, "highest_NQR_line_MHz": 3.28}, "N2": {"Vzz_1e21_V_per_m2": -8.1, "asymmetry": 0.25, "Vzz_axis": "towards a neighbouring C", "isotope": "14N", "quadrupole_coupling_size_MHz": 4.0, "highest_NQR_line_MHz": 3.25}}}, "ground_state": {"method": "r²SCAN+rVV10", "program": "dft", "energy_above_hull_meV_per_atom": 270, "magnetic_order": "none"}, "notes_on_the_results": {"notes": ["By Löwdin's projections, N1's p orbital along the axis of Vzz holds 1.49 electrons, and the two across it 1.09 each on average; N2's p orbital along the axis of Vzz holds 1.49 electrons, and the two across it 1.10 each on average. These counts move charge from anions to cations, so they compare only between sites with like neighbours, and to about 0.03 electron. In our tests such counts followed large changes of a gradient, but not always those of about 10%.", "The remaining notes are on the crystal's structure and ground state.", "In our tests on crystals of molecules, so narrow a gap in r²SCAN+rVV10 was typically 25 to 40% narrower than HSE06's, which may itself be too narrow."]}, "run_times": {"this_property": ["r²SCAN+rVV10 single point with electric field gradients (50 atoms, 90 k-points): 27 s on 16 vCPUs (Intel Xeon).", "r²SCAN+rVV10 single point (50 atoms, 90 k-points): 17 s on 16 vCPUs (AMD EPYC).", "Together these used 12 vCPU-minutes."]}}